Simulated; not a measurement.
{"formula": "FrKAu2", "space_group": "Amm2", "property": "Mössbauer parameters", "of": {"nucleus": "197Au"}, "method": {"name": "r²SCAN", "program": "dft", "known_error": "Those of linear gold(I) were 11 to 38% too small, and those of square-planar gold(III) up to 1.9 mm/s off, most of all where the measured one is near zero."}, "notes": ["Spin–orbit coupling is left out, which can move the gradients at and beside Au. In our tests it moved some heavy elements' by next to nothing, and Bi's in Bi₂Se₃ by over half.", "The line was fitted to shifts from −1.47 to +2.45 mm/s, so one outside that range may be further off.", "The remaining notes are on the crystal's structure and ground state.", "Nearly all the compounds of Fr from which the hull is built are copies of like elements' compounds, so a missing competing phase is likelier than usual.", "In an intermetallic compound, boride, carbide or silicide of a transition metal, the gap in r²SCAN can be too wide as well as too narrow.", "With spin–orbit coupling a gap in r²SCAN is usually too narrow, so it needn't be nearer the real one than the gap without."], "values": {"sites": {"Au1": {"isomer_shift_mm_per_s": null, "quadrupole_splitting_mm_per_s": 2.18, "Vzz_1e21_V_per_m2": 18.8, "asymmetry": 0.76, "Vzz_axis": "along b"}, "Au2": {"isomer_shift_mm_per_s": null, "quadrupole_splitting_mm_per_s": 2.14, "Vzz_1e21_V_per_m2": 19.3, "asymmetry": 0.52, "Vzz_axis": "along b"}}}, "structure": {"cell": {"a": 4.892, "b": 4.809, "c": 12.781}, "sites": [["Fr", "2a", 0, 0, 0], ["K", "2b", 0.5, 0, 0.2791], ["Au", "2a", 0, 0, 0.7152], ["Au", "2b", 0.5, 0, 0.5959]], "relaxed_in": "r²SCAN", "starting_structure": "a guess, made by putting other elements into another crystal's structure, with its cell estimated from like compounds, by learned potentials and a fit to DFT's volumes"}, "ground_state": {"method": "r²SCAN", "program": "dft", "energy_above_hull_meV_per_atom": 31, "magnetic_order": "none"}, "notes_on_the_results": {"notes": ["The parameters are for atoms at rest. Velocities are for the γ ray of 77.3 keV. The splitting has the sign of eQVzz, for the ground level's tabulated quadrupole moment Q of +547 mb (Stone, IAEA, INDC(NDS)-0833, 2021). A site's number counts its element's sites in the structure's order.", "At Au1 the isomer shift comes out as +6.47 mm/s.", "At Au2 the isomer shift comes out as +6.79 mm/s.", "By Löwdin's projections in the DFT code, Au1's d orbitals hold 9.91 electrons, and dxy + dx²−y² − (dxz + dyz)/2 − dz² is −0.01, with z along the axis of Vzz; Au2's d orbitals hold 9.91 electrons, and dxy + dx²−y² − (dxz + dyz)/2 − dz² is −0.01, with z along the axis of Vzz. These counts move charge from anions to cations, so they compare only between sites with like neighbours, and to about 0.03 electron. A positive imbalance makes Vzz more positive, but uneven p orbitals, which aren't counted, often outweigh it.", "The isomer shift is against a source in Pt, from the density at the nucleus by a straight line that is fitted to the measured shifts of 12 sites. It misses those by nearly a fifth of their range, so the shift isn't given as a value."]}, "run_times": {"this_property": ["r²SCAN single point with electric field gradients (4 atoms, 270 k-points): 21 s on 4 vCPUs (Intel Xeon).", "r²SCAN single point (4 atoms, 270 k-points): 28 s on 4 vCPUs (Intel Xeon).", "Together these used 3.3 vCPU-minutes."]}}